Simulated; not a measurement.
{"formula": "CsDyMgTe3", "space_group": "Cmcm", "property": "relaxed structure and formation energy", "method": {"name": "r²SCAN+rVV10", "program": "our DFT code"}, "notes": ["A learned potential took the relaxation's first steps, and DFT finished it. No distortion of lower symmetry was looked for, except any that an order of spins or orbitals brings, so the crystal may be unstable against one.", "The values with spin–orbit coupling rest on a further run, with no atom moved. All the others leave it out. In our tests on six compounds, our DFT code and VASP differed by 0.01 eV per atom on average in the coupling's effect on the formation energy.", "The hull is built from a list of measured and predicted phases of these elements, in the same method. Most of those were relaxed by a learned potential and then loosely by DFT, which in a few left the potential's cell as it was.", "A label such as Te1 counts that element's sites, in the structure's order.", "The formation energy is relative to bcc Cs, hcp Dy (taken without spin, though weak 5d moments would lower that metal by about 20 meV per atom in r²SCAN with 4f frozen), hcp Mg and trigonal Te.", "Dy is calculated as trivalent, with its 4f electrons held in the core, so their moment and levels are left out. Its PAW file is pslibrary's, regenerated with an added f projector that was set by agreement with VASP.", "Holding 4f in the core leaves false steps in formation energy from one lanthanide to the next. The energy above the hull mostly cancels these steps. A frozen 4f shell overstates the lanthanides' contraction. In our r²SCAN tests against measured cells, insulators' volumes were typically 2% too large with Pr or Nd and 1 to 2% too small with Dy to Tm, against 0.5% too large with Y, La or Lu.", "The gap in r²SCAN+rVV10 is typically 20 to 30% too narrow, by our tests.", "With spin–orbit coupling a gap in r²SCAN+rVV10 is usually too narrow, so it needn't be nearer the real one than the gap without.", "Its values with spin–orbit coupling are our DFT code's without it, plus the changes that VASP finds in r²SCAN, since our DFT code can't add it with our PAW files that hold 4f electrons in the core."], "values": {"formation_energy_eV_per_atom": -1.464, "energy_above_hull_meV_per_atom": 0, "band_gap_eV": 1.99, "gap_is_direct": false, "least_direct_gap_eV": 2.11, "density_g_per_cm3": 5.26, "volume_Å3_per_atom": 36.94, "magnetic_order_without_4f_moments": "none", "formation_energy_with_spin_orbit_eV_per_atom": -1.451, "band_gap_with_spin_orbit_eV": 1.73, "least_direct_gap_with_spin_orbit_eV": 1.85, "dimensions_of_bonding": 3, "is_polar": false, "nearest_neighbours_Å": {"Mg–Te": 2.75, "Dy–Te": 3.1, "Cs–Te": 3.81}, "neighbours": {"Cs": "8 Te (2 at 3.81, 4 at 3.94 and 2 at 4.07 Å)", "Dy": "6 Te (4 at 3.10 and 2 at 3.12 Å) [DyTe₆ octahedron]", "Mg": "4 Te (2 at 2.75 and 2 at 2.80 Å) [MgTe₄ tetrahedron, angles 107 to 119°]", "Te1": "2 Mg at 2.80 Å (107° apart), 2 Dy at 3.12 Å and 2 Cs at 3.81 Å", "Te2": "1 Mg at 2.75 Å, 2 Dy at 3.10 Å and 3 Cs (2 at 3.94 and 1 at 4.07 Å)"}, "shortest_distances_of_other_pairs_Å": {"Dy–Mg": 3.77}, "lowest_mixture_of_other_formulas": [{"formula": "CsDy3Te5", "space_group": "Pnma", "share_of_atoms": 0.5, "formation_energy_eV_per_atom": -1.684, "structure_is_by_analogy": true}, {"formula": "Cs2Mg3Te4", "space_group": "Ibam", "share_of_atoms": 0.5, "formation_energy_eV_per_atom": -1.228, "structure_is_from": "OQMD"}], "energy_above_that_mixture_meV_per_atom": -8}, "structure": {"cell": {"a": 4.495, "b": 16.725, "c": 11.793}, "sites": [["Cs", "4c", 0, 0.2555, 0.25], ["Dy", "4a", 0, 0, 0], ["Mg", "4c", 0, 0.5396, 0.25], ["Te", "4c", 0, 0.9397, 0.25], ["Te", "8f", 0, 0.3768, 0.5495]], "relaxed_in": "r²SCAN+rVV10", "before_relaxation": {"source": "a calculated one, made by putting other elements into a structure from the Materials Project or the Crystallography Open Database and relaxing it with the learned potential PET-OMat", "space_group": "Cmcm", "cell": {"a": 4.547, "b": 17.307, "c": 11.933}, "sites": [["Cs", "4c", 0, 0.2535, 0.25], ["Dy", "4a", 0, 0, 0], ["Mg", "4c", 0, 0.5349, 0.25], ["Te", "4c", 0, 0.9381, 0.25], ["Te", "8f", 0, 0.3816, 0.5516]]}}, "notes_on_the_results": {"notes": ["Through its 6 Te, Dy shares edges with 2 Dy and 4 Mg, and corners with 2 Dy (Dy–Te–Dy 142°). Through its 4 Te, Mg shares edges with 4 Dy, and corners with 2 Mg (Mg–Te–Mg 107°). That count leaves out Cs.", "No other structure of this formula was found to lie lower.", "No moments survive from a start with parallel spins.", "The band gap is indirect, from Γ to the zone-boundary point k = (0, 1, 0). The least direct gap lies at the zone-boundary point k = (0, 1, 0). Here k is in the reciprocal axes of the conventional cell.", "In VASP's r²SCAN, the gap with spin–orbit coupling is 1.78 eV, against 2.03 eV without it. Its band edges weren't searched for again with spin–orbit coupling, so its gap with that may be too wide."], "on_the_method": {"known_error": "On compounds with a large volume per atom in our tests, it missed measured formation enthalpies by 0.06 eV per atom and volumes by 1.7% on average. Its competing phases and elements may have used any of our builds. Put on one zero, their energies agreed within 0.13 meV per atom in nine of ten, but about one magnetic run in fifty ended in another state."}}, "run_times": {"relaxation_and_ground_state": ["The learned potential PET-OMat, first guess at the structure, which DFT may not use (12 atoms): 15 s on 4 vCPUs (Intel Xeon).", "Our DFT code, r²SCAN+rVV10 single point (12 atoms, 24 k-points, spin-polarised): 40 s on 4 vCPUs (Intel Xeon).", "Our DFT code, r²SCAN+rVV10 relaxation (12 atoms, 24 k-points, 7 steps): 24 s on 16 vCPUs (Intel Xeon).", "Our DFT code, r²SCAN+rVV10 relaxation (12 atoms, 120 k-points, 2 steps): 3 s on one H100 GPU.", "Our DFT code, r²SCAN+rVV10 single point with band energies, 3 runs (12 atoms, 24 k-points): from 30 s (bands at 17 k-points) to 56 s (bands at 25 k-points) on 4 vCPUs, summing to 2.0 min."]}}